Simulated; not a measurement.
{"formula": "TiTa2O6", "space_group": "C2/m", "property": "relaxed structure and formation energy", "method": {"name": "r²SCAN+U (U = 1.4 eV on Ti)", "program": "dft", "known_error": "On oxides and halides with a U in our tests, it missed measured formation enthalpies by 0.03 eV per atom and volumes by 1% on average. Its competing phases and elements may have used one too. Put on one zero, their energies agreed within 0.13 meV per atom in nine of ten, but about one magnetic run in fifty ended in another state."}, "notes": ["A learned potential took the relaxation's first steps, and DFT finished it. No distortion of lower symmetry was looked for, except any that an order of spins or orbitals brings, so the crystal may be unstable against one.", "The values with spin–orbit coupling rest on a further run, with no atom moved and the spins started along c. All the others leave it out.", "The hull is built from a list of measured and predicted phases of these elements, in the same method. Most of those were relaxed by a learned potential and then loosely by DFT, which in a few left the potential's cell as it was.", "The energies of the metals with a U, and of O₂, F₂ and Cl₂, each have a shift that is fitted to measured formation enthalpies.", "The states at the Fermi level are averaged over about 0.1 eV.", "A label such as Ti1 counts that element's sites, in the structure's order.", "The formation energy is relative to Ti's fitted energy, bcc Ta and O₂'s fitted energy.", "Our list of phases has no other structure of this formula, so none was compared.", "The relaxed crystal is itself among the listed phases, one from the Materials Project.", "r²SCAN+U can choose the wrong magnetic order, or give one to a crystal that really has none.", "A U can give moments to a compound with one d electron that really has none, as it does the metal SrVO₃, and VO₂, whose ions really pair."], "caution": "Some of these results are doubtful; see the notes after them.", "structure": {"cell": {"a": 9.129, "b": 6.772, "c": 7.401, "beta": 113.4}, "sites": [["Ti", "2a", 0, 0, 0], ["Ti", "2c", 0, 0, 0.5], ["Ta", "4i", 0.3222, 0, 0.3251], ["Ta", "4i", 0.3318, 0, 0.8304], ["O", "4g", 0, 0.3119, 0], ["O", "4i", 0.1087, 0, 0.3127], ["O", "4i", 0.2473, 0, 0.0387], ["O", "4i", 0.435, 0, 0.6277], ["O", "8j", 0.1747, 0.2019, 0.6776]], "relaxed_in": "r²SCAN+U (U = 1.4 eV on Ti)", "before_relaxation": {"source": "a calculated one from the Alexandria database", "space_group": "C2/m", "cell": {"a": 9.123, "b": 6.845, "c": 7.47, "beta": 114.63}, "sites": [["Ti", "2a", 0, 0, 0], ["Ti", "2c", 0, 0, 0.5], ["Ta", "4i", 0.3209, 0, 0.3254], ["Ta", "4i", 0.3295, 0, 0.8275], ["O", "4g", 0, 0.3045, 0], ["O", "4i", 0.1013, 0, 0.3058], ["O", "4i", 0.2393, 0, 0.0326], ["O", "4i", 0.4339, 0, 0.6297], ["O", "8j", 0.1709, 0.2043, 0.6707]]}}, "values": {"formation_energy_eV_per_atom": -3.124, "energy_above_hull_meV_per_atom": 32, "band_gap_eV": 0.0, "states_at_fermi_level_per_eV_per_atom": 0.25, "unenhanced_sommerfeld_coefficient_mJ_per_K2_per_mol_of_atoms": 0.58, "density_g_per_cm3": 8.0, "volume_Å3_per_atom": 11.66, "magnetic_order": "antiferromagnetic", "kind_of_order_is_decided_in_this_method": true, "net_moment_μB_per_formula_unit": 0.0, "formation_energy_with_spin_orbit_eV_per_atom": -3.121, "band_gap_with_spin_orbit_eV": 0.0, "states_at_fermi_level_with_spin_orbit_per_eV_per_atom": 0.26, "dimensions_of_bonding": 3, "is_polar": false, "nearest_neighbours_Å": {"Ta–O": 1.91, "Ti–O": 2.0}, "neighbours": {"Ti1": "6 O (2 at 2.11, 2 at 2.13 and 2 at 2.16 Å) [TiO₆ octahedron, angles 81 to 99°]", "Ti2": "6 O (2 at 2.00 and 4 at 2.12 Å) [TiO₆ octahedron, angles 81 to 99°]", "Ta1 and Ta2": "6 O at 1.91 to 2.10 Å [TaO₆ octahedron, angles 77 to 97°]", "O1": "2 Ta at 2.01 Å and 1 Ti at 2.11 Å", "O2": "1 Ta at 1.91 Å and 2 Ti at 2.00 and 2.13 Å", "O3 and O5": "2 Ta at 1.95 to 2.02 Å and 1 Ti at 2.12 to 2.16 Å", "O4": "3 Ta (2 at 2.06 and 1 at 2.10 Å)"}, "shortest_distances_of_other_pairs_Å": {"Ti–Ta": 2.97, "Ta–Ta": 3.1, "Ti–Ti": 3.7}, "lowest_mixture_of_other_formulas": [{"formula": "TiTaO4", "space_group": "I4_1md", "share_of_atoms": 0.667, "formation_energy_eV_per_atom": -3.238, "structure_is_from": "the Materials Project"}, {"formula": "Ta2O5", "space_group": "C2/c", "share_of_atoms": 0.233, "formation_energy_eV_per_atom": -3.196, "structure_is_by_analogy": true}, {"formula": "Ta4O5", "space_group": "P4_2/nmc", "share_of_atoms": 0.1, "formation_energy_eV_per_atom": -2.51, "structure_is_by_analogy": true}], "energy_above_that_mixture_meV_per_atom": 32}, "notes_on_the_results": {"notes": ["Through its 6 O, each Ti shares edges with 2 Ta, and corners with 2 Ti (Ti–O–Ti 128°) and 6 Ta. Through its 6 O, each Ta shares edges with 1 Ti and 1 Ta, and corners with 3 Ti and 5 Ta (Ta–O–Ta 128 to 140°).", "Occupations of the d shells' natural orbitals, out of 1 for each spin, with U = 1.4 eV on Ti: Ti1, majority 0.85, 0.77, 0.17, 0.15, 0.08 and minority 0.15, 0.14, 0.06, 0.05 × 2; Ti2, majority 0.92, 0.24, 0.22, 0.18, 0.14 and minority 0.20, 0.17, 0.10, 0.09, 0.05.", "The electrons with a U may settle in several states, and this is the lowest that a search found in this cell.", "It has no gap, as the valence and conduction bands overlap, by at least 0.46 eV.", "With spin–orbit coupling it has no gap, as the valence and conduction bands overlap by at least 0.44 eV. Without it there is none, as they overlap by at least 0.46 eV. The two overlaps come from different k-points, so a change in them needn't all be the coupling's.", "The crystal comes out as a metal with its U, which suits insulators: a U favours moments, and an order of charges or orbitals that would open a gap can be missed."]}, "run_times": {"relaxation_and_ground_state": ["The learned potential PET-MAD, first guess at the structure, which DFT may not use (18 atoms): 15 s on 4 vCPUs (Intel Xeon).", "r²SCAN+U single point, 6 runs (18 atoms, 48 k-points, spin-polarised): 11 to 27 s each on 4 vCPUs (AMD EPYC), summing to 2.1 min.", "r²SCAN+U single point, 20 runs: from 8 s (18 atoms, 144 k-points, light settings) to 97 s (36 atoms, 240 k-points, spin-polarised) on 16 vCPUs (AMD EPYC), summing to 8.5 min.", "r²SCAN+U search for the lowest filling of the orbitals, 3 runs (spin-polarised, light settings): from 42 s (36 atoms, 8 k-points) to 1.8 min (18 atoms, 16 k-points) on 4 vCPUs (AMD EPYC), summing to 3.9 min.", "r²SCAN+U relaxation, 7 runs: from 45 s (18 atoms, 196 k-points, 13 steps) to 98 s (36 atoms, 105 k-points, spin-polarised, 6 steps) on 16 vCPUs (AMD EPYC), summing to 8.1 min.", "r²SCAN+U single point, 2 runs (36 atoms, 18 k-points, spin-polarised, light settings): 22 to 30 s each on 16 vCPUs (AMD EPYC).", "r²SCAN+U single point with band energies, 3 runs (36 atoms, 240 k-points, spin-polarised): from 76 s (bands at 45 k-points) to 2.4 min (bands at 319 k-points) on 16 vCPUs (AMD EPYC), summing to 5.0 min.", "r²SCAN+U single point with density of states (36 atoms, 60 k-points, 480-point k-mesh for the density of states, spin-polarised): 61 s on 16 vCPUs (AMD EPYC).", "r²SCAN+U+SOC single point with density of states (36 atoms, 60 k-points, 480-point k-mesh for the density of states): 33 min on 16 vCPUs (AMD EPYC).", "r²SCAN+U+SOC single point with band energies (36 atoms, 60 k-points, bands at 15 k-points): 14 min on 16 vCPUs (AMD EPYC).", "Together these used 19 vCPU-hours."]}}